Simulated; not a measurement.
{"formula": "Ti3Nb2Ga", "space_group": "P-3m1", "property": "Bader charges", "method": {"name": "r²SCAN, with Bader's analysis of the density", "program": "our DFT code", "known_error": "In our tests on over 100 crystals, our DFT code's and VASP's mean charges of an element differed by 0.01 e in the median, and by about 0.3 e at most, in perchlorates, where our DFT code's match a calculation with all the electrons."}, "notes": ["Sites are numbered by element in the order of the structure's list, and are given only where an element's atoms differ by 0.05 e or more.", "A Bader charge is not an oxidation state: in a salt it's usually smaller, and in an alloy it also counts how the atoms share the space.", "Our own script averages the atoms' charges, and gives any maximum of the density on a bond between two like atoms of a non-metal or metalloid to those atoms.", "Electrons between the atoms, as in an electride, count as an atom's unless the density has a maximum there."], "caution": "The crystal's structure or ground state is in some doubt; see the notes after the results.", "structure": {"cell": {"a": 4.579, "c": 5.586}, "sites": [["Ti", "1a", 0, 0, 0], ["Ti", "2d", "1/3", "2/3", 0.3082], ["Nb", "2d", "1/3", "2/3", 0.8117], ["Ga", "1b", 0, 0, 0.5]], "relaxed_in": "r²SCAN", "starting_structure": "a calculated one from the Alexandria database"}, "values": {"mean_charges_e": {"Ti": 0.87, "Nb": -0.7, "Ga": -1.21}, "charges_of_unlike_sites_e": {"Ti1": 0.95, "Ti2": 0.83}, "mean_basin_volumes_Å3": {"Ti": 12.3, "Nb": 21.9, "Ga": 20.9}}, "ground_state": {"method": "r²SCAN", "program": "our DFT code", "energy_above_hull_meV_per_atom": 84, "magnetic_order": "antiferromagnetic"}, "notes_on_the_results": {"notes": ["The remaining notes are on the crystal's structure and ground state.", "Only some starts reach its moments, and DFT often gives such a metal moments that the real one lacks, so this one's may not be real."]}, "run_times": {"this_property": ["Our DFT code, r²SCAN single point with Bader charges (12 atoms, 576 k-points, spin-polarised): 60 s on 16 vCPUs (Intel Xeon)."]}}